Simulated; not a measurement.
{"film": "amorphous SiO₂ of ordinary density, built by bond switching", "guest": "Zr", "charge": "+1", "method": "Plane-wave PAW DFT in our DFT code, at Γ, in fixed periodic cells with one added atom of the guest. Many starts were proposed by a learned potential, and r²SCAN found every structure here, with a cutoff of 330 eV, coarse grids and a held total spin. Energies are single points at those structures, with a free spin and the program's search for lower electronic states, in r²SCAN, r²SCAN+rVV10 and PBEsol at 570 eV, and in HSE06 and DD-PBE0 at 510 eV. (The cutoffs are smooth, and the program's warnings quote their upper ends, 10% higher.) Another method may prefer another site, spin or path than r²SCAN's. DD-PBE0 is PBE0 with 1/ε∞ of exact exchange, here 0.47. A full shell with a wide gap was tested for a magnetic state only in r²SCAN. There is no spin–orbit coupling, and no thermal or zero-point term. A cell's highest filled and lowest empty Kohn–Sham levels are given where they lie at the guest, shifted for its images, which can put them outside the gap.", "cells": "The film is modelled by 5 periodic cells, with no surface, which were chosen from 12 for a low energy and a wide gap. Each was built from chosen groups, with no dangling bond, by Wooten, Winer and Weaire's bond switching on our own rough springs, at a chosen 2.2 g/cm³, so its chemistry is assumed, and a deposited film has more defects. The learned potential PET-MAD-S 1.6 then relaxed each, with or without a brief anneal, and kept whichever of 50 or more local disturbances lowered it, and r²SCAN+rVV10 relaxed it to zero stress. This record uses 2 of them.", "check_against_measurements": "This film and charge haven't been checked. In the method's main check, which it missed, singly charged ions' barriers in SiO₂ and As₂Se₃ were about a quarter too low. Six looser comparisons were from 56% too low to 31% too high, and four disputed or doubtful measurements were missed by factors of 2 to 9.", "known_errors": "Cells' barriers scatter by a median 21% of their mean. A missed chain leaves a barrier too high, and a missed site too low. Searched twice as hard from another seed, 11 barriers under 2.8 eV moved by a mean of 7% (37% at worst). Higher ones are usually too high: 11 moved by a mean of 12% (39% at worst), mostly downwards. The RPA, at r²SCAN's structures, differed from 113 full shells' barriers by a mean of 4%, and VASP's r²SCAN from 14 barriers by 1%. In cells four times as large, 9 barriers at charge +1 moved by a mean of 1.4%, and 3 other saddles weren't found again. Real films have rarer and deeper traps, and other defects, than a few small cells do.", "film_alone": {"atoms_in_a_cell": {"Si": 36, "O": 72}, "density_g_per_cm3": 2.27, "r²SCAN_permittivity_at_Γ_as_a_median_of_three_cells": {"static": 3.81, "optical": 2.13}, "gap_at_Γ_eV": {"r²SCAN": 6.45, "r²SCAN+rVV10": 6.32, "PBEsol": 5.72, "HSE06": 7.55, "DD-PBE0": 10.63}}, "definitions": "A cell's barrier is the highest top on the lowest chain of hops found that takes the guest from its lowest site to a site at least 10 Å away, and counts from the lowest site. The search, in r²SCAN, pulled the guest from the low sites in many directions, ran elastic bands between some of them, converged the saddles that mattered, and relaxed to both sides of each. The other methods were run only at the first site and r²SCAN's one or two highest tops, so they can miss their own highest. It's that atom's own barrier, with no field and no other defect. The charge is the whole cell's, and the barrier has no correction for its images. The film's strain energy is that of its atoms as they stand, with the guest taken away, over the untouched film. Its lasting change compares the last site with the first, each emptied and relaxed. Two of the film's atoms count as bonded up to 0.33 Å over their covalent radii's sum, unless both are Si, Ge, B or P and they share two or more N, O or C neighbours. A bond is listed as broken or made only if their distance also changes by over 0.5 Å, and a metal's contacts with metals, Si or Ge aren't listed.", "this_charge's_mean_energy_over_the_stablest_at_mid-gap_eV": {"r²SCAN": 0.0, "HSE06": 0.0}, "mean_barrier_eV": {"r²SCAN": 3.08, "r²SCAN+rVV10": 3.06, "PBEsol": 2.89, "HSE06": 3.21, "DD-PBE0": 3.34}, "methods_spread_percent_of_r²SCAN's": 15, "methods_agree_on_the_cells'_order": true, "rates": {"about": "log₁₀ of the rate a second of such a move, from each method's mean barrier, with an assumed prefactor of 10¹³ a second, no field, and the film and the charge unchanged. An error of 0.2 eV is 1.5 powers of ten at 400 °C.", "100 °C": {"r²SCAN": -28.6, "r²SCAN+rVV10": -28.3, "PBEsol": -26.0, "HSE06": -30.4, "DD-PBE0": -32.1, "r²SCAN's_slowest_and_fastest_cells": [-32.7, -24.5]}, "400 °C": {"r²SCAN": -10.1, "r²SCAN+rVV10": -9.9, "PBEsol": -8.6, "HSE06": -11.0, "DD-PBE0": -12.0, "r²SCAN's_slowest_and_fastest_cells": [-12.3, -7.8]}}, "by_cell": {"cell 1": {"search": "11 paths that a learned potential proposed, 777 pulls (100 of them drawing together atoms of the film that had lost a bond) and 38 bands met 476 sites and 77 converged saddles, in 32,258 force calls, of which the last 2,442 gained little or nothing.", "barrier_eV": {"r²SCAN": 2.78, "r²SCAN+rVV10": 2.75, "PBEsol": 2.74, "HSE06": 2.96, "DD-PBE0": 2.97}, "r²SCAN": {"lowest_site": {"film's_bonds_changed": {"broken": {"Si–O": 1}}, "neighbours_Å": "O 1.93, O 2.17, O 2.22, O 2.36, O 2.50, O 2.54", "guest's_Bader_charge_e": 2.19, "cell's_moment_μB": 1.0, "guest's_Hirshfeld_moment_μB": 0.77, "highest_filled_level": {"over_the_film's_valence_edge_eV": 3.01, "share_on_the_guest": 0.67}, "lowest_empty_level": {"over_the_film's_valence_edge_eV": 4.65, "share_on_the_guest": 0.61}, "film's_strain_energy_eV": 8.64, "atoms_within_3.6_Å_of_the_guest_xyz": "O 0.96 0.73 1.50; O 1.89 -0.14 -1.06; O 0.56 -2.09 -0.49; O 0.24 1.64 -1.69; O -1.73 0.05 1.81; O -2.49 -0.04 -0.49; Si 1.84 1.19 -1.97; Si -2.90 -0.73 0.96; Si 2.26 -1.94 -1.27; Si 1.01 0.73 3.11; Si -0.40 -3.38 -0.77; O -0.49 -2.43 2.46"}, "highest_top": {"distance_from_the_lowest_site_Å": 4.7, "film's_bonds_changed_since_then": {"made": {"Si–O": 1}}, "neighbours_Å": "O 2.22, O 2.34, O 2.37, O 2.41, O 2.43", "guest's_Bader_charge_e": 1.22, "cell's_moment_μB": 1.0, "guest's_Hirshfeld_moment_μB": 0.73, "highest_filled_level": {"over_the_film's_valence_edge_eV": 3.66, "share_on_the_guest": 0.54}, "lowest_empty_level": {"over_the_film's_valence_edge_eV": 5.02, "share_on_the_guest": 0.52}, "film's_strain_energy_eV": 1.85, "atoms_within_3.6_Å_of_the_guest_xyz": "O -1.28 1.81 0.16; O 1.75 1.36 -0.75; O 0.84 -1.97 1.00; O 1.56 -1.02 -1.53; O -2.31 -0.44 0.61; Si -2.59 0.91 -0.32; Si 2.67 -0.01 -0.89; O -2.55 0.42 -1.84; O 3.10 -0.62 0.54; O -1.50 -2.86 0.10; Si 2.36 -1.65 1.58; Si 0.05 -3.28 0.31; Si -0.63 3.29 0.58; Si 0.90 -2.31 -2.33; Si -1.73 -0.66 -2.86; O -0.52 -1.81 -2.84; Si -2.82 -2.00 0.49"}, "hops": [{"top_eV": 1.95, "neighbours_at_the_top_Å": "O 1.96, O 2.05, O 2.34, O 2.44, O 2.47, O 2.49, O 2.52", "next_site_eV": 0.48, "neighbours_there_Å": "O 1.95, O 2.28, O 2.31, O 2.32, O 2.55, Si 2.59", "guest_moves_Å": 0.4, "film's_largest_move_Å": 1.4, "lesser_sites_passed": 5}, {"top_eV": 1.82, "neighbours_at_the_top_Å": "O 1.87, O 2.32, O 2.39, O 2.55, Si 2.63", "next_site_eV": 1.3, "neighbours_there_Å": "O 1.89, O 2.38, O 2.39, O 2.46, O 2.89, Si 2.90", "guest_moves_Å": 2.5, "film's_largest_move_Å": 1.3}, {"top_eV": 2.42, "top_is": "the highest point of a pull or a band, as no saddle converged", "neighbours_at_the_top_Å": "O 1.96, O 2.31, O 2.31, Si 2.67, O 2.72", "next_site_eV": 0.86, "neighbours_there_Å": "O 1.95, O 2.28, O 2.31, Si 2.51, O 2.53", "guest_moves_Å": 1.9, "film's_largest_move_Å": 1.2}, {"top_eV": 2.78, "neighbours_at_the_top_Å": "O 2.22, O 2.34, O 2.37, O 2.41, O 2.43", "next_site_eV": 1.44, "neighbours_there_Å": "O 2.31, O 2.32, O 2.42, O 2.50, O 2.53", "guest_moves_Å": 4.1, "film's_largest_move_Å": 1.2, "lesser_sites_passed": 3}, {"top_eV": 1.58, "neighbours_at_the_top_Å": "O 2.32, O 2.49, O 2.51, O 2.54, O 2.96", "next_site_eV": 1.4, "neighbours_there_Å": "O 2.37, O 2.41, O 2.47, O 2.61", "guest_moves_Å": 1.8, "film's_largest_move_Å": 0.3, "lesser_sites_passed": 1}, {"top_eV": 2.1, "neighbours_at_the_top_Å": "O 2.32, O 2.46, O 2.75", "next_site_eV": 2.09, "neighbours_there_Å": "O 2.35, O 2.43, O 2.50", "guest_moves_Å": 3.3, "film's_largest_move_Å": 1.1, "lesser_sites_passed": 2}], "film's_bonds_changed_at_the_end": {"made": {"Si–O": 1}}, "lasting_change_in_the_film_eV": 0.12}}, "cell 2": {"search": "30 paths that a learned potential proposed, 1158 pulls (148 of them drawing together atoms of the film that had lost a bond) and 26 bands met 461 sites and 131 converged saddles, in 40,036 force calls, of which the last 7,579 gained little or nothing. It had gone on from a lower site that was found after it first ended.", "barrier_eV": {"r²SCAN": 3.38, "r²SCAN+rVV10": 3.36, "PBEsol": 3.04, "HSE06": 3.46, "DD-PBE0": 3.71}, "r²SCAN": {"lowest_site": {"film's_bonds_changed": {"broken": {"Si–O": 2}, "made": {"Si–Si": 1}}, "neighbours_Å": "O 1.92, O 1.94, O 2.41, O 2.44, O 2.45", "cell's_moment_μB": 1.0, "guest's_Hirshfeld_moment_μB": 0.77, "highest_filled_level": {"over_the_film's_valence_edge_eV": 3.35, "share_on_the_guest": 0.67}, "lowest_empty_level": {"over_the_film's_valence_edge_eV": 5.0, "share_on_the_guest": 0.65}, "film's_strain_energy_eV": 8.92, "atoms_within_3.6_Å_of_the_guest_xyz": "O 1.01 -1.34 0.94; O -0.53 -0.92 -1.62; O 0.49 2.07 -1.13; O 2.33 0.74 -0.01; O -0.78 2.11 0.97; O -2.18 -1.97 0.79; Si -0.72 2.98 -0.44; Si 2.13 2.16 -0.81; Si 2.15 -2.37 0.43; O -1.25 0.69 3.10; Si -1.54 -1.69 -2.63; Si -1.68 2.07 2.37; O 1.84 -2.86 -1.07"}, "highest_top": {"distance_from_the_lowest_site_Å": 9.6, "film's_bonds_changed_since_then": {"broken": {"Si–Si": 1, "Si–O": 2}, "made": {"Si–O": 2, "Si–Si": 1}}, "neighbours_Å": "O 1.75, O 2.30, O 2.35, O 2.36, O 2.40, O 2.70", "cell's_moment_μB": 1.0, "guest's_Hirshfeld_moment_μB": 0.71, "highest_filled_level": {"over_the_film's_valence_edge_eV": 3.88, "share_on_the_guest": 0.61}, "film's_strain_energy_eV": 9.45, "atoms_within_3.6_Å_of_the_guest_xyz": "O 1.05 -0.01 -1.40; O -0.65 -1.87 1.16; O -0.38 2.15 0.85; O 1.53 0.69 1.66; O -2.00 -0.99 -0.87; O -1.35 1.10 -2.06; Si 1.27 2.23 1.19; Si -2.09 -2.21 0.29; Si 0.83 -2.55 1.72; Si -2.38 -0.13 -2.25; O 2.13 2.56 -0.12; O 2.17 -1.67 1.94; O 2.35 -2.30 -1.17"}, "hops": [{"top_eV": 2.21, "neighbours_at_the_top_Å": "O 1.93, O 2.08, O 2.30, O 2.60, O 2.62", "next_site_eV": 0.94, "neighbours_there_Å": "O 1.92, O 2.18, O 2.19, O 2.36", "guest_moves_Å": 1.3, "film's_largest_move_Å": 1.6, "lesser_sites_passed": 1}, {"top_eV": 1.58, "neighbours_at_the_top_Å": "O 1.90, O 2.11, O 2.38, O 2.54, O 2.87, O 2.98", "next_site_eV": 0.11, "neighbours_there_Å": "O 1.92, O 2.03, O 2.28, O 2.37, O 2.46", "guest_moves_Å": 2.0, "film's_largest_move_Å": 1.5, "lesser_sites_passed": 1}, {"top_eV": 2.98, "neighbours_at_the_top_Å": "O 1.74, O 2.40, O 2.53, O 2.63, O 2.96", "next_site_eV": 1.36, "neighbours_there_Å": "O 1.91, O 1.95, O 2.27, O 2.61", "guest_moves_Å": 1.5, "film's_largest_move_Å": 3.3, "lesser_sites_passed": 3}, {"top_eV": 3.12, "neighbours_at_the_top_Å": "O 1.73, O 2.39, O 2.55, O 2.73", "next_site_eV": 2.17, "neighbours_there_Å": "O 1.74, O 2.40, O 2.41, O 2.42, O 2.60", "guest_moves_Å": 4.7, "film's_largest_move_Å": 2.4, "lesser_sites_passed": 3}, {"top_eV": 2.84, "neighbours_at_the_top_Å": "O 1.73, O 2.56, O 2.69, O 2.70, O 2.74, O 2.82", "next_site_eV": 2.42, "neighbours_there_Å": "O 1.73, O 2.34, O 2.44, O 2.47, O 2.94", "guest_moves_Å": 1.8, "film's_largest_move_Å": 0.4, "lesser_sites_passed": 2}, {"top_eV": 3.38, "neighbours_at_the_top_Å": "O 1.75, O 2.30, O 2.35, O 2.36, O 2.40, O 2.70", "next_site_eV": 2.93, "neighbours_there_Å": "O 1.73, O 2.03, O 2.33, O 2.36, O 2.54, Si 2.97", "guest_moves_Å": 5.1, "film's_largest_move_Å": 4.8, "lesser_sites_passed": 3}], "film's_bonds_changed_at_the_end": {"broken": {"Si–Si": 1, "Si–O": 2}, "made": {"Si–O": 1, "Si–Si": 1}}, "lasting_change_in_the_film_eV": 6.67}}}, "doubts": ["Some of these results are doubtful; see the notes after them."], "notes_on_the_results": {"doubts": ["In cell 2 the guest leaves the film damaged, so a lower way probably exists, which may be a collective one."]}, "run_times": ["further relaxations at one charge, in r²SCAN at the searches' cutoff, in our DFT code, 2 runs (109 atoms): 115 to 143 s each on one H100.", "a stretch of the search for hops, in r²SCAN at the searches' cutoff, in our DFT code, 7 runs (109 atoms): 776 to 4,217 s each on one H100.", "searches for saddles and their ends with a learned potential, and not DFT, 6 runs (109 atoms): 529 to 683 s each on one shared H100.", "saddles from proposed paths, in r²SCAN at the searches' cutoff, in our DFT code, 3 runs (109 atoms): 504 to 630 s each on one H100.", "bands that could complete a lower chain, in r²SCAN at the searches' cutoff, in our DFT code, 2 runs (109 atoms): 174 to 224 s each on one H100.", "single points in r²SCAN, with the search for lower states, in our DFT code, 8 runs (108 to 109 atoms): 54 to 1,407 s each on 8 vCPUs (AMD EPYC 9755).", "single points in r²SCAN, then r²SCAN+rVV10, then PBEsol, with the search for lower states, in our DFT code, 4 runs (109 atoms): 308 to 419 s each on 8 vCPUs (AMD EPYC 9755).", "single points in HSE06, then DD-PBE0, with the search for lower states, in our DFT code, 4 runs (109 atoms): 25 to 39 s each on one H100.", "relaxations of the film with the guest taken out, in r²SCAN at the searches' cutoff, in our DFT code, 3 runs (108 atoms): 209 to 568 s each on 4 vCPUs (AMD EPYC 9755)."]}